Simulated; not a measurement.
{"material": "amorphous La₀.₇Ga₀.₃O₁.₅ on 4H-SiC", "family": "amorphous insulators on GaN and silicon carbide", "design": {"channel": "4H-SiC", "host": "La", "guest": "Ga", "share": 0.3, "nitrogen": 0}, "what": "one periodic stack of amorphous La₀.₇Ga₀.₃O₁.₅ and 4H-SiC(0001), with two interfaces", "formula": "Ga11La25C120H24O66Si120", "method": "Quenched from the melt with the learned potential PET-MAD, and partly relaxed in r²SCAN with the channel's inner planes held. The barriers use this stack's line-up, HSE06 edges for the channel, and dielectric-dependent PBE0 edges for the vibrating glass. The channel is two mirrored halves, whose backs are capped with hydrogen and face each other across a gap.", "check_against_measurements": {"summary": "Barriers for holes were compared with 18 photoemission values from three groups, mostly of simple oxides on GaN. A change of insulator within one group's values was 0.63 eV off, against 1.03 eV for predicting no change, but among the metal oxides alone it was hardly better than predicting no change. Barriers for electrons failed the same check (1.6 eV off, no better than no change), and oxynitrides, the interface's own dipole and the other properties are unchecked.", "properties": {"barrier for holes": {"bar": "missed, with an error in a change of 0.63 eV, where 0.5 was allowed and predicting no change gives 1.03", "least_change_taken_as_resolved": "0.65 eV"}}, "failed": {"barrier for electrons": "an error in a change of 1.63 eV, against a bar of 0.50 and 1.60 for predicting no change"}}, "known_limit": "Against 12 measured cases on GaN and SiC, ten of this method's conduction edges were within about 0.8 eV, as often high as low. MgO's was about 3 eV too low, and that of an oxide of Al and Ti 1.5 eV too high. So a change in the barrier for electrons between insulators was no better than predicting none.", "caveats": ["By our own rule, a cell is partly crystallised if its cations' strongest Bragg peak is over half a perfect crystal's. Glassy ones have 0.15 to 0.4 of it, and some lie between.", "The hybrid's gaps of these glasses can miss those of real films by about 2 eV either way. Silica's is 9.9 eV against a measured 8.9 (Afanas'ev and Stesmans, 2000), and MgO's barriers on GaN are 2.3 eV for holes and 0.1 for electrons, against a measured 1.2 and 2.8 (Supardan and colleagues, 2019)."], "quench_ps": 13.8, "partly_crystallised": false, "strongest_bragg_peak_of_the_cations": 0.316, "barriers_ev": {"electrons": 0.55, "holes": 1.619}, "r2scan_gap_at_one_k_point_ev": 0.011, "largest_force_left_ev_angstrom": 0.163, "structure_from_learned_potential": {"lattice_angstrom": [[9.228, 5.328, 0.0], [-9.228, 5.328, 0.0], [0.0, 0.0, 45.916]], "sites_fractional": [["Si", 0.0037, 0.503, 0.5978], ["Si", 0.1598, 0.8352, 0.5962], ["Si", 0.9979, 0.0041, 0.5961], ["Si", 0.1643, 0.3315, 0.5965], ["Si", 0.331, 0.6653, 0.5986], ["Si", 0.3286, 0.1662, 0.5964], ["Si", 0.4955, 0.4972, 0.5978], ["Si", 0.6644, 0.8289, 0.5972], ["Si", 0.4948, 0.9978, 0.5994], ["Si", 0.6668, 0.334, 0.5969], ["Si", 0.8319, 0.6655, 0.5971], ["Si", 0.8283, 0.1652, 0.5973], ["C", 0.1675, 0.6696, 0.5836], ["C", 0.3312, 0.9994, 0.5837], ["C", 0.1639, 0.1671, 0.5822], ["C", 0.3308, 0.4991, 0.584], ["C", 0.4981, 0.8326, 0.5847], ["C", 0.4986, 0.3335, 0.5835], ["C", 0.6636, 0.6625, 0.5837], ["C", 0.8288, 0.999, 0.5834], ["C", 0.662, 0.1639, 0.5842], ["C", 0.835, 0.501, 0.5837], ["C", 0.9939, 0.8343, 0.583], ["C", 0.9972, 0.3322, 0.5838], ["Si", 0.1671, 0.6672, 0.5423], ["Si", 0.3335, 0.9998, 0.5423], ["Si", 0.1662, 0.1668, 0.5416], ["Si", 0.333, 0.4999, 0.5423], ["Si", 0.4994, 0.8334, 0.5428], ["Si", 0.4999, 0.3337, 0.5422], ["Si", 0.666, 0.6656, 0.5422], ["Si", 0.8323, 0.9999, 0.5421], ["Si", 0.6655, 0.1656, 0.5425], ["Si", 0.8338, 0.5004, 0.5423], ["Si", 0.9987, 0.8334, 0.5418], ["Si", 0.9993, 0.333, 0.5423], ["C", 0.1667, 0.5, 0.5284], ["C", 0.3333, 0.8333, 0.5284], ["C", 0.1667, 1.0, 0.5284], ["C", 0.3333, 0.3333, 0.5284], ["C", 0.5, 0.6667, 0.5284], ["C", 0.5, 0.1667, 0.5284], ["C", 0.6667, 0.5, 0.5284], ["C", 0.8333, 0.8333, 0.5284], ["C", 0.6667, 1.0, 0.5284], ["C", 0.8333, 0.3333, 0.5284], ["C", 0.0, 0.6667, 0.5284], ["C", 0.0, 0.1667, 0.5284], ["Si", 0.1667, 0.5, 0.4872], ["Si", 0.3333, 0.8333, 0.4872], ["Si", 0.1667, 1.0, 0.4872], ["Si", 0.3333, 0.3333, 0.4872], ["Si", 0.5, 0.6667, 0.4872], ["Si", 0.5, 0.1667, 0.4872], ["Si", 0.6667, 0.5, 0.4872], ["Si", 0.8333, 0.8333, 0.4872], ["Si", 0.6667, 1.0, 0.4872], ["Si", 0.8333, 0.3333, 0.4872], ["Si", 0.0, 0.6667, 0.4872], ["Si", 0.0, 0.1667, 0.4872], ["C", 0.1667, 0.6667, 0.4734], ["C", 0.3333, 0.0, 0.4734], ["C", 0.1667, 0.1667, 0.4734], ["C", 0.3333, 0.5, 0.4734], ["C", 0.5, 0.8333, 0.4734], ["C", 0.5, 0.3333, 0.4734], ["C", 0.6667, 0.6667, 0.4734], ["C", 0.8333, 0.0, 0.4734], ["C", 0.6667, 0.1667, 0.4734], ["C", 0.8333, 0.5, 0.4734], ["C", 0.0, 0.8333, 0.4734], ["C", 0.0, 0.3333, 0.4734], ["Si", 0.1667, 0.6667, 0.4323], ["Si", 0.3333, 0.0, 0.4323], ["Si", 0.1667, 0.1667, 0.4323], ["Si", 0.3333, 0.5, 0.4323], ["Si", 0.5, 0.8333, 0.4323], ["Si", 0.5, 0.3333, 0.4323], ["Si", 0.6667, 0.6667, 0.4323], ["Si", 0.8333, 0.0, 0.4323], ["Si", 0.6667, 0.1667, 0.4323], ["Si", 0.8333, 0.5, 0.4323], ["Si", 0.0, 0.8333, 0.4323], ["Si", 0.0, 0.3333, 0.4323], ["C", 1.0, 0.5, 0.4187], ["C", 0.1667, 0.8333, 0.4187], ["C", 0.0, 0.0, 0.4187], ["C", 0.1667, 0.3333, 0.4187], ["C", 0.3333, 0.6667, 0.4187], ["C", 0.3333, 0.1667, 0.4187], ["C", 0.5, 0.5, 0.4187], ["C", 0.6667, 0.8333, 0.4187], ["C", 0.5, 1.0, 0.4187], ["C", 0.6667, 0.3333, 0.4187], ["C", 0.8333, 0.6667, 0.4187], ["C", 0.8333, 0.1667, 0.4187], ["Si", 1.0, 0.5, 0.3775], ["Si", 0.1667, 0.8333, 0.3775], ["Si", 0.0, 0.0, 0.3775], ["Si", 0.1667, 0.3333, 0.3775], ["Si", 0.3333, 0.6667, 0.3775], ["Si", 0.3333, 0.1667, 0.3775], ["Si", 0.5, 0.5, 0.3775], ["Si", 0.6667, 0.8333, 0.3775], ["Si", 0.5, 1.0, 0.3775], ["Si", 0.6667, 0.3333, 0.3775], ["Si", 0.8333, 0.6667, 0.3775], ["Si", 0.8333, 0.1667, 0.3775], ["C", 0.1667, 0.6667, 0.3638], ["C", 0.3333, 0.0, 0.3638], ["C", 0.1667, 0.1667, 0.3638], ["C", 0.3333, 0.5, 0.3638], ["C", 0.5, 0.8333, 0.3638], ["C", 0.5, 0.3333, 0.3638], ["C", 0.6667, 0.6667, 0.3638], ["C", 0.8333, 0.0, 0.3638], ["C", 0.6667, 0.1667, 0.3638], ["C", 0.8333, 0.5, 0.3638], ["C", 0.0, 0.8333, 0.3638], ["C", 0.0, 0.3333, 0.3638], ["H", 0.1667, 0.6667, 0.3404], ["H", 0.3333, 0.0, 0.3404], ["H", 0.1667, 0.1667, 0.3404], ["H", 0.3333, 0.5, 0.3404], ["H", 0.5, 0.8333, 0.3404], ["H", 0.5, 0.3333, 0.3404], ["H", 0.6667, 0.6667, 0.3404], ["H", 0.8333, 0.0, 0.3404], ["H", 0.6667, 0.1667, 0.3404], ["H", 0.8333, 0.5, 0.3404], ["H", 0.0, 0.8333, 0.3404], ["H", 0.0, 0.3333, 0.3404], ["Si", 0.9995, 0.5013, 0.0025], ["Si", 0.1662, 0.8332, 0.9977], ["Si", 0.0016, 0.006, 0.998], ["Si", 0.1668, 0.3395, 0.9995], ["Si", 0.3342, 0.6673, 0.999], ["Si", 0.3358, 0.1667, 0.9991], ["Si", 0.4976, 0.5009, 0.9994], ["Si", 0.6678, 0.8361, 0.0001], ["Si", 0.5034, 0.0011, 0.9997], ["Si", 0.6691, 0.3365, 0.0002], ["Si", 0.8306, 0.6671, 0.0014], ["Si", 0.8347, 0.1703, 0.9993], ["C", 0.1681, 0.6692, 0.0136], ["C", 0.3332, 0.9991, 0.0131], ["C", 0.1691, 0.1706, 0.0128], ["C", 0.3334, 0.5022, 0.0142], ["C", 0.4998, 0.8338, 0.0139], ["C", 0.5009, 0.3346, 0.0133], ["C", 0.6648, 0.6673, 0.0142], ["C", 0.8353, 0.0035, 0.0135], ["C", 0.6678, 0.1694, 0.0138], ["C", 0.8337, 0.5027, 0.0156], ["C", 0.0006, 0.8364, 0.0127], ["C", 0.0001, 0.3348, 0.0146], ["Si", 0.1675, 0.6678, 0.0545], ["Si", 0.3329, 0.9994, 0.0541], ["Si", 0.167, 0.1673, 0.054], ["Si", 0.3333, 0.5005, 0.0546], ["Si", 0.4997, 0.8331, 0.0545], ["Si", 0.5003, 0.3335, 0.0544], ["Si", 0.666, 0.6667, 0.0548], ["Si", 0.834, 0.0007, 0.0543], ["Si", 0.6669, 0.1673, 0.0546], ["Si", 0.8328, 0.5, 0.0556], ["Si", 0.0005, 0.8343, 0.054], ["Si", 0.0001, 0.3331, 0.055], ["C", 0.1667, 0.5, 0.0684], ["C", 0.3333, 0.8333, 0.0684], ["C", 0.1667, 1.0, 0.0684], ["C", 0.3333, 0.3333, 0.0684], ["C", 0.5, 0.6667, 0.0684], ["C", 0.5, 0.1667, 0.0684], ["C", 0.6667, 0.5, 0.0684], ["C", 0.8333, 0.8333, 0.0684], ["C", 0.6667, 1.0, 0.0684], ["C", 0.8333, 0.3333, 0.0684], ["C", 0.0, 0.6667, 0.0684], ["C", 0.0, 0.1667, 0.0684], ["Si", 0.1667, 0.5, 0.1097], ["Si", 0.3333, 0.8333, 0.1097], ["Si", 0.1667, 1.0, 0.1097], ["Si", 0.3333, 0.3333, 0.1097], ["Si", 0.5, 0.6667, 0.1097], ["Si", 0.5, 0.1667, 0.1097], ["Si", 0.6667, 0.5, 0.1097], ["Si", 0.8333, 0.8333, 0.1097], ["Si", 0.6667, 1.0, 0.1097], ["Si", 0.8333, 0.3333, 0.1097], ["Si", 0.0, 0.6667, 0.1097], ["Si", 0.0, 0.1667, 0.1097], ["C", 0.1667, 0.6667, 0.1234], ["C", 0.3333, 0.0, 0.1234], ["C", 0.1667, 0.1667, 0.1234], ["C", 0.3333, 0.5, 0.1234], ["C", 0.5, 0.8333, 0.1234], ["C", 0.5, 0.3333, 0.1234], ["C", 0.6667, 0.6667, 0.1234], ["C", 0.8333, 0.0, 0.1234], ["C", 0.6667, 0.1667, 0.1234], ["C", 0.8333, 0.5, 0.1234], ["C", 0.0, 0.8333, 0.1234], ["C", 0.0, 0.3333, 0.1234], ["Si", 0.1667, 0.6667, 0.1645], ["Si", 0.3333, 0.0, 0.1645], ["Si", 0.1667, 0.1667, 0.1645], ["Si", 0.3333, 0.5, 0.1645], ["Si", 0.5, 0.8333, 0.1645], ["Si", 0.5, 0.3333, 0.1645], ["Si", 0.6667, 0.6667, 0.1645], ["Si", 0.8333, 0.0, 0.1645], ["Si", 0.6667, 0.1667, 0.1645], ["Si", 0.8333, 0.5, 0.1645], ["Si", 0.0, 0.8333, 0.1645], ["Si", 0.0, 0.3333, 0.1645], ["C", 1.0, 0.5, 0.1781], ["C", 0.1667, 0.8333, 0.1781], ["C", 0.0, 0.0, 0.1781], ["C", 0.1667, 0.3333, 0.1781], ["C", 0.3333, 0.6667, 0.1781], ["C", 0.3333, 0.1667, 0.1781], ["C", 0.5, 0.5, 0.1781], ["C", 0.6667, 0.8333, 0.1781], ["C", 0.5, 1.0, 0.1781], ["C", 0.6667, 0.3333, 0.1781], ["C", 0.8333, 0.6667, 0.1781], ["C", 0.8333, 0.1667, 0.1781], ["Si", 1.0, 0.5, 0.2193], ["Si", 0.1667, 0.8333, 0.2193], ["Si", 0.0, 0.0, 0.2193], ["Si", 0.1667, 0.3333, 0.2193], ["Si", 0.3333, 0.6667, 0.2193], ["Si", 0.3333, 0.1667, 0.2193], ["Si", 0.5, 0.5, 0.2193], ["Si", 0.6667, 0.8333, 0.2193], ["Si", 0.5, 1.0, 0.2193], ["Si", 0.6667, 0.3333, 0.2193], ["Si", 0.8333, 0.6667, 0.2193], ["Si", 0.8333, 0.1667, 0.2193], ["C", 0.1667, 0.6667, 0.2331], ["C", 0.3333, 0.0, 0.2331], ["C", 0.1667, 0.1667, 0.2331], ["C", 0.3333, 0.5, 0.2331], ["C", 0.5, 0.8333, 0.2331], ["C", 0.5, 0.3333, 0.2331], ["C", 0.6667, 0.6667, 0.2331], ["C", 0.8333, 0.0, 0.2331], ["C", 0.6667, 0.1667, 0.2331], ["C", 0.8333, 0.5, 0.2331], ["C", 0.0, 0.8333, 0.2331], ["C", 0.0, 0.3333, 0.2331], ["H", 0.1667, 0.6667, 0.2564], ["H", 0.3333, 0.0, 0.2564], ["H", 0.1667, 0.1667, 0.2564], ["H", 0.3333, 0.5, 0.2564], ["H", 0.5, 0.8333, 0.2564], ["H", 0.5, 0.3333, 0.2564], ["H", 0.6667, 0.6667, 0.2564], ["H", 0.8333, 0.0, 0.2564], ["H", 0.6667, 0.1667, 0.2564], ["H", 0.8333, 0.5, 0.2564], ["H", 0.0, 0.8333, 0.2564], ["H", 0.0, 0.3333, 0.2564], ["La", 0.2959, 0.4796, 0.6725], ["O", 0.0794, 0.1683, 0.7423], ["La", 0.9691, 0.9585, 0.7853], ["O", 0.3092, 0.1647, 0.7811], ["O", 0.0497, 0.5892, 0.7929], ["O", 0.8562, 0.5057, 0.917], ["Ga", 0.4325, 0.4718, 0.871], ["O", 0.1276, 0.9111, 0.8234], ["O", 0.6731, 0.337, 0.6322], ["O", 0.8094, 0.4488, 0.7297], ["La", 0.9845, 0.8672, 0.6691], ["La", 0.7765, 0.1727, 0.8311], ["O", 0.1908, 0.5351, 0.7332], ["O", 0.8359, 0.1793, 0.9647], ["Ga", 0.5148, 0.2673, 0.7795], ["Ga", 0.9602, 0.1841, 0.7153], ["O", 0.83, 0.6657, 0.6339], ["O", 0.1807, 0.0313, 0.9077], ["O", 0.1608, 0.6559, 0.8476], ["La", 0.2614, 0.7981, 0.6652], ["O", 0.4919, 0.4399, 0.9073], ["La", 0.3971, 0.7741, 0.8603], ["O", 0.5705, 0.7068, 0.8685], ["La", 0.0421, 0.6381, 0.7425], ["O", 0.5226, 0.2009, 0.741], ["O", 0.8115, 0.79, 0.8277], ["Ga", 0.9943, 0.1838, 0.6521], ["O", 0.0063, 0.0127, 0.9627], ["O", 0.8107, 0.4046, 0.8476], ["O", 0.9824, 0.4998, 0.9674], ["La", 0.0966, 0.0357, 0.8606], ["O", 0.4825, 0.655, 0.7529], ["O", 0.6104, 0.1331, 0.8981], ["O", 0.6681, 0.8338, 0.9654], ["O", 0.7902, 0.144, 0.7347], ["O", 0.0329, 0.6848, 0.6908], ["O", 0.5559, 0.4624, 0.845], ["La", 0.2622, 0.0994, 0.7298], ["O", 0.8372, 0.0751, 0.7949], ["O", 0.6481, 0.4733, 0.6807], ["La", 0.657, 0.9513, 0.6699], ["O", 0.5516, 0.4533, 0.7756], ["O", 0.3292, 0.6583, 0.6344], ["O", 0.6673, 0.8137, 0.6329], ["O", 0.3204, 0.1696, 0.6312], ["O", 0.4889, 0.9931, 0.6359], ["La", 0.941, 0.6519, 0.8356], ["O", 0.3335, 0.783, 0.9086], ["O", 0.0396, 0.3245, 0.6852], ["O", 0.0404, 0.3427, 0.8363], ["O", 0.7639, 0.8567, 0.9114], ["La", 0.3151, 0.9375, 0.7937], ["O", 0.1608, 0.3259, 0.6329], ["Ga", 0.1412, 0.5246, 0.8177], ["La", 0.2795, 0.4047, 0.7616], ["O", 0.3121, 0.5318, 0.8084], ["O", 0.1643, 0.3536, 0.9645], ["O", 0.2496, 0.2796, 0.8707], ["Ga", 0.6994, 0.25, 0.7248], ["La", 0.7991, 0.0958, 0.9193], ["La", 0.2585, 0.268, 0.9303], ["Ga", 0.7899, 0.4562, 0.9544], ["O", 0.035, 0.3098, 0.9064], ["Ga", 0.3688, 0.7038, 0.7311], ["La", 0.9617, 0.8257, 0.9296], ["La", 0.6354, 0.938, 0.7673], ["O", 0.2969, 0.5334, 0.8836], ["O", 0.0197, 0.5114, 0.633], ["O", 0.7583, 0.7955, 0.7665], ["O", 0.4913, 0.4999, 0.6347], ["La", 0.5789, 0.6381, 0.8084], ["O", 0.8205, 0.6464, 0.9661], ["O", 0.8624, 0.0378, 0.865], ["O", 0.1634, 0.8292, 0.9621], ["O", 0.9994, 0.0233, 0.632], ["O", 0.375, 0.3873, 0.7145], ["O", 0.3664, 0.8521, 0.7507], ["O", 0.2509, 0.9988, 0.6863], ["La", 0.5322, 0.6769, 0.9303], ["O", 0.5161, 0.8766, 0.814], ["O", 0.4244, 0.7396, 0.6927], ["O", 0.9136, 0.0489, 0.6848], ["Ga", 0.1289, 0.3612, 0.8711], ["O", 0.7205, 0.7503, 0.6866], ["La", 0.6604, 0.3695, 0.8838], ["La", 0.4816, 0.2228, 0.6651], ["Ga", 0.6617, 0.6227, 0.6548], ["O", 0.488, 0.4969, 0.9646], ["O", 0.108, 0.8819, 0.7566], ["La", 0.3791, 0.9988, 0.9281], ["O", 0.3445, 0.1658, 0.9638], ["O", 0.5155, 0.0048, 0.965], ["O", 0.3292, 0.6609, 0.9637], ["O", 0.67, 0.1906, 0.6865], ["O", 0.8282, 0.1606, 0.6339], ["O", 0.1384, 0.84, 0.6312], ["Ga", 0.7737, 0.8312, 0.8683], ["La", 0.8604, 0.444, 0.6693], ["O", 0.933, 0.7936, 0.8777], ["La", 0.1364, 0.5588, 0.9279], ["La", 0.636, 0.5683, 0.7268], ["O", 0.5661, 0.1568, 0.8015]]}, "structure_after_r2scan": {"lattice_angstrom": [[9.228, 5.328, 0.0], [-9.228, 5.328, 0.0], [0.0, 0.0, 45.916]], "sites_fractional": [["Si", 0.0044, 0.5024, 0.5977], ["Si", 0.1626, 0.8346, 0.5961], ["Si", 0.0007, 0.0029, 0.5959], ["Si", 0.1671, 0.3318, 0.5968], ["Si", 0.3328, 0.6645, 0.5984], ["Si", 0.3321, 0.1664, 0.5968], ["Si", 0.4992, 0.4982, 0.5982], ["Si", 0.6663, 0.83, 0.5975], ["Si", 0.4979, 0.9966, 0.5995], ["Si", 0.6677, 0.333, 0.5979], ["Si", 0.8344, 0.667, 0.597], ["Si", 0.832, 0.1656, 0.5977], ["C", 0.168, 0.6681, 0.5832], ["C", 0.333, 0.9987, 0.5835], ["C", 0.1662, 0.1666, 0.5821], ["C", 0.3329, 0.4981, 0.5838], ["C", 0.499, 0.8308, 0.584], ["C", 0.5002, 0.3332, 0.5835], ["C", 0.6651, 0.6629, 0.5834], ["C", 0.8306, 0.9986, 0.5832], ["C", 0.6644, 0.1635, 0.5843], ["C", 0.8345, 0.4997, 0.5836], ["C", 0.9964, 0.8336, 0.5825], ["C", 0.999, 0.3316, 0.5836], ["Si", 0.1676, 0.6674, 0.5424], ["Si", 0.3342, 0.0002, 0.5425], ["Si", 0.1671, 0.1672, 0.5418], ["Si", 0.3338, 0.5, 0.5425], ["Si", 0.5, 0.8335, 0.5428], ["Si", 0.5007, 0.3341, 0.5425], ["Si", 0.6665, 0.666, 0.5424], ["Si", 0.8329, 0.0001, 0.5423], ["Si", 0.6664, 0.166, 0.5429], ["Si", 0.834, 0.5003, 0.5426], ["Si", 0.9995, 0.8336, 0.5419], ["Si", 1.0, 0.3332, 0.5425], ["C", 0.1667, 0.5, 0.5284], ["C", 0.3333, 0.8333, 0.5284], ["C", 0.1667, 1.0, 0.5284], ["C", 0.3333, 0.3333, 0.5284], ["C", 0.5, 0.6667, 0.5284], ["C", 0.5, 0.1667, 0.5284], ["C", 0.6667, 0.5, 0.5284], ["C", 0.8333, 0.8333, 0.5284], ["C", 0.6667, 1.0, 0.5284], ["C", 0.8333, 0.3333, 0.5284], ["C", 0.0, 0.6667, 0.5284], ["C", 0.0, 0.1667, 0.5284], ["Si", 0.1667, 0.5, 0.4872], ["Si", 0.3333, 0.8333, 0.4872], ["Si", 0.1667, 1.0, 0.4872], ["Si", 0.3333, 0.3333, 0.4872], ["Si", 0.5, 0.6667, 0.4872], ["Si", 0.5, 0.1667, 0.4872], ["Si", 0.6667, 0.5, 0.4872], ["Si", 0.8333, 0.8333, 0.4872], ["Si", 0.6667, 1.0, 0.4872], ["Si", 0.8333, 0.3333, 0.4872], ["Si", 0.0, 0.6667, 0.4872], ["Si", 0.0, 0.1667, 0.4872], ["C", 0.1667, 0.6667, 0.4734], ["C", 0.3333, 0.0, 0.4734], ["C", 0.1667, 0.1667, 0.4734], ["C", 0.3333, 0.5, 0.4734], ["C", 0.5, 0.8333, 0.4734], ["C", 0.5, 0.3333, 0.4734], ["C", 0.6667, 0.6667, 0.4734], ["C", 0.8333, 0.0, 0.4734], ["C", 0.6667, 0.1667, 0.4734], ["C", 0.8333, 0.5, 0.4734], ["C", 0.0, 0.8333, 0.4734], ["C", 0.0, 0.3333, 0.4734], ["Si", 0.1667, 0.6667, 0.4323], ["Si", 0.3333, 0.0, 0.4323], ["Si", 0.1667, 0.1667, 0.4323], ["Si", 0.3333, 0.5, 0.4323], ["Si", 0.5, 0.8333, 0.4323], ["Si", 0.5, 0.3333, 0.4323], ["Si", 0.6667, 0.6667, 0.4323], ["Si", 0.8333, 0.0, 0.4323], ["Si", 0.6667, 0.1667, 0.4323], ["Si", 0.8333, 0.5, 0.4323], ["Si", 0.0, 0.8333, 0.4323], ["Si", 0.0, 0.3333, 0.4323], ["C", 1.0, 0.5, 0.4187], ["C", 0.1667, 0.8333, 0.4187], ["C", 0.0, 0.0, 0.4187], ["C", 0.1667, 0.3333, 0.4187], ["C", 0.3333, 0.6667, 0.4187], ["C", 0.3333, 0.1667, 0.4187], ["C", 0.5, 0.5, 0.4187], ["C", 0.6667, 0.8333, 0.4187], ["C", 0.5, 1.0, 0.4187], ["C", 0.6667, 0.3333, 0.4187], ["C", 0.8333, 0.6667, 0.4187], ["C", 0.8333, 0.1667, 0.4187], ["Si", 1.0, 0.5, 0.3775], ["Si", 0.1667, 0.8333, 0.3775], ["Si", 0.0, 0.0, 0.3775], ["Si", 0.1667, 0.3333, 0.3775], ["Si", 0.3333, 0.6667, 0.3775], ["Si", 0.3333, 0.1667, 0.3775], ["Si", 0.5, 0.5, 0.3775], ["Si", 0.6667, 0.8333, 0.3775], ["Si", 0.5, 1.0, 0.3775], ["Si", 0.6667, 0.3333, 0.3775], ["Si", 0.8333, 0.6667, 0.3775], ["Si", 0.8333, 0.1667, 0.3775], ["C", 0.1667, 0.6667, 0.3638], ["C", 0.3333, 0.0, 0.3638], ["C", 0.1667, 0.1667, 0.3638], ["C", 0.3333, 0.5, 0.3638], ["C", 0.5, 0.8333, 0.3638], ["C", 0.5, 0.3333, 0.3638], ["C", 0.6667, 0.6667, 0.3638], ["C", 0.8333, 0.0, 0.3638], ["C", 0.6667, 0.1667, 0.3638], ["C", 0.8333, 0.5, 0.3638], ["C", 0.0, 0.8333, 0.3638], ["C", 0.0, 0.3333, 0.3638], ["H", 0.1667, 0.6667, 0.3404], ["H", 0.3333, 0.0, 0.3404], ["H", 0.1667, 0.1667, 0.3404], ["H", 0.3333, 0.5, 0.3404], ["H", 0.5, 0.8333, 0.3404], ["H", 0.5, 0.3333, 0.3404], ["H", 0.6667, 0.6667, 0.3404], ["H", 0.8333, 0.0, 0.3404], ["H", 0.6667, 0.1667, 0.3404], ["H", 0.8333, 0.5, 0.3404], ["H", 0.0, 0.8333, 0.3404], ["H", 0.0, 0.3333, 0.3404], ["Si", 0.9986, 0.5014, 0.0018], ["Si", 0.1676, 0.8321, 0.9982], ["Si", 0.0009, 0.0033, 0.9965], ["Si", 0.1673, 0.3384, 0.9989], ["Si", 0.3368, 0.6669, 0.9979], ["Si", 0.3373, 0.1643, 0.9988], ["Si", 0.4965, 0.4958, 0.0001], ["Si", 0.6687, 0.8367, 0.9987], ["Si", 0.5063, 0.0016, 0.9996], ["Si", 0.6691, 0.3345, 0.0004], ["Si", 0.8287, 0.6632, 0.0001], ["Si", 0.8357, 0.1706, 0.9992], ["C", 0.1687, 0.6668, 0.0131], ["C", 0.3338, 0.9969, 0.0132], ["C", 0.168, 0.1674, 0.0118], ["C", 0.3326, 0.5002, 0.0139], ["C", 0.5002, 0.832, 0.0134], ["C", 0.4999, 0.3308, 0.0138], ["C", 0.6637, 0.6658, 0.0133], ["C", 0.8349, 0.0016, 0.0128], ["C", 0.6683, 0.1676, 0.0141], ["C", 0.8332, 0.5017, 0.0156], ["C", 0.9985, 0.8332, 0.0118], ["C", 0.0004, 0.3343, 0.0141], ["Si", 0.1681, 0.6674, 0.0543], ["Si", 0.3337, 0.9996, 0.0542], ["Si", 0.167, 0.1671, 0.0536], ["Si", 0.3335, 0.5008, 0.0545], ["Si", 0.5002, 0.8331, 0.0543], ["Si", 0.5005, 0.3331, 0.0546], ["Si", 0.6664, 0.6671, 0.0544], ["Si", 0.8343, 0.0007, 0.054], ["Si", 0.6675, 0.1675, 0.0547], ["Si", 0.8332, 0.5004, 0.0555], ["Si", 0.0001, 0.8339, 0.0537], ["Si", 0.0005, 0.3336, 0.0547], ["C", 0.1667, 0.5, 0.0684], ["C", 0.3333, 0.8333, 0.0684], ["C", 0.1667, 1.0, 0.0684], ["C", 0.3333, 0.3333, 0.0684], ["C", 0.5, 0.6667, 0.0684], ["C", 0.5, 0.1667, 0.0684], ["C", 0.6667, 0.5, 0.0684], ["C", 0.8333, 0.8333, 0.0684], ["C", 0.6667, 1.0, 0.0684], ["C", 0.8333, 0.3333, 0.0684], ["C", 0.0, 0.6667, 0.0684], ["C", 0.0, 0.1667, 0.0684], ["Si", 0.1667, 0.5, 0.1097], ["Si", 0.3333, 0.8333, 0.1097], ["Si", 0.1667, 1.0, 0.1097], ["Si", 0.3333, 0.3333, 0.1097], ["Si", 0.5, 0.6667, 0.1097], ["Si", 0.5, 0.1667, 0.1097], ["Si", 0.6667, 0.5, 0.1097], ["Si", 0.8333, 0.8333, 0.1097], ["Si", 0.6667, 1.0, 0.1097], ["Si", 0.8333, 0.3333, 0.1097], ["Si", 0.0, 0.6667, 0.1097], ["Si", 0.0, 0.1667, 0.1097], ["C", 0.1667, 0.6667, 0.1234], ["C", 0.3333, 0.0, 0.1234], ["C", 0.1667, 0.1667, 0.1234], ["C", 0.3333, 0.5, 0.1234], ["C", 0.5, 0.8333, 0.1234], ["C", 0.5, 0.3333, 0.1234], ["C", 0.6667, 0.6667, 0.1234], ["C", 0.8333, 0.0, 0.1234], ["C", 0.6667, 0.1667, 0.1234], ["C", 0.8333, 0.5, 0.1234], ["C", 0.0, 0.8333, 0.1234], ["C", 0.0, 0.3333, 0.1234], ["Si", 0.1667, 0.6667, 0.1645], ["Si", 0.3333, 0.0, 0.1645], ["Si", 0.1667, 0.1667, 0.1645], ["Si", 0.3333, 0.5, 0.1645], ["Si", 0.5, 0.8333, 0.1645], ["Si", 0.5, 0.3333, 0.1645], ["Si", 0.6667, 0.6667, 0.1645], ["Si", 0.8333, 0.0, 0.1645], ["Si", 0.6667, 0.1667, 0.1645], ["Si", 0.8333, 0.5, 0.1645], ["Si", 0.0, 0.8333, 0.1645], ["Si", 0.0, 0.3333, 0.1645], ["C", 1.0, 0.5, 0.1781], ["C", 0.1667, 0.8333, 0.1781], ["C", 0.0, 0.0, 0.1781], ["C", 0.1667, 0.3333, 0.1781], ["C", 0.3333, 0.6667, 0.1781], ["C", 0.3333, 0.1667, 0.1781], ["C", 0.5, 0.5, 0.1781], ["C", 0.6667, 0.8333, 0.1781], ["C", 0.5, 1.0, 0.1781], ["C", 0.6667, 0.3333, 0.1781], ["C", 0.8333, 0.6667, 0.1781], ["C", 0.8333, 0.1667, 0.1781], ["Si", 1.0, 0.5, 0.2193], ["Si", 0.1667, 0.8333, 0.2193], ["Si", 0.0, 0.0, 0.2193], ["Si", 0.1667, 0.3333, 0.2193], ["Si", 0.3333, 0.6667, 0.2193], ["Si", 0.3333, 0.1667, 0.2193], ["Si", 0.5, 0.5, 0.2193], ["Si", 0.6667, 0.8333, 0.2193], ["Si", 0.5, 1.0, 0.2193], ["Si", 0.6667, 0.3333, 0.2193], ["Si", 0.8333, 0.6667, 0.2193], ["Si", 0.8333, 0.1667, 0.2193], ["C", 0.1667, 0.6667, 0.2331], ["C", 0.3333, 0.0, 0.2331], ["C", 0.1667, 0.1667, 0.2331], ["C", 0.3333, 0.5, 0.2331], ["C", 0.5, 0.8333, 0.2331], ["C", 0.5, 0.3333, 0.2331], ["C", 0.6667, 0.6667, 0.2331], ["C", 0.8333, 0.0, 0.2331], ["C", 0.6667, 0.1667, 0.2331], ["C", 0.8333, 0.5, 0.2331], ["C", 0.0, 0.8333, 0.2331], ["C", 0.0, 0.3333, 0.2331], ["H", 0.1667, 0.6667, 0.2564], ["H", 0.3333, 0.0, 0.2564], ["H", 0.1667, 0.1667, 0.2564], ["H", 0.3333, 0.5, 0.2564], ["H", 0.5, 0.8333, 0.2564], ["H", 0.5, 0.3333, 0.2564], ["H", 0.6667, 0.6667, 0.2564], ["H", 0.8333, 0.0, 0.2564], ["H", 0.6667, 0.1667, 0.2564], ["H", 0.8333, 0.5, 0.2564], ["H", 0.0, 0.8333, 0.2564], ["H", 0.0, 0.3333, 0.2564], ["La", 0.2961, 0.4807, 0.6749], ["O", 0.0926, 0.14, 0.7406], ["La", 0.9935, 0.9423, 0.7851], ["O", 0.3136, 0.1482, 0.7782], ["O", 0.0422, 0.5387, 0.7927], ["O", 0.8231, 0.4543, 0.9158], ["Ga", 0.4435, 0.4558, 0.8717], ["O", 0.1454, 0.8976, 0.8243], ["O", 0.6698, 0.3331, 0.6329], ["O", 0.8189, 0.4228, 0.7279], ["La", 0.9965, 0.8635, 0.6699], ["La", 0.7902, 0.1452, 0.8326], ["O", 0.2133, 0.5168, 0.7279], ["O", 0.8372, 0.182, 0.9643], ["Ga", 0.5176, 0.2419, 0.7849], ["Ga", 0.9763, 0.1632, 0.7149], ["O", 0.8345, 0.6727, 0.633], ["O", 0.1877, 0.0215, 0.9085], ["O", 0.2314, 0.6813, 0.836], ["La", 0.2759, 0.8025, 0.6647], ["O", 0.5027, 0.4173, 0.9071], ["La", 0.4294, 0.7819, 0.8667], ["O", 0.5789, 0.6771, 0.8664], ["La", 0.0483, 0.597, 0.7436], ["O", 0.5489, 0.1564, 0.7503], ["O", 0.8221, 0.7467, 0.8265], ["Ga", 0.0024, 0.1781, 0.6518], ["O", 1.0, 0.0045, 0.9609], ["O", 0.8204, 0.3869, 0.85], ["O", 0.9766, 0.5005, 0.9667], ["La", 0.1097, 0.0209, 0.8611], ["O", 0.5066, 0.6484, 0.751], ["O", 0.5844, 0.0381, 0.8924], ["O", 0.6711, 0.8386, 0.9635], ["O", 0.7931, 0.1096, 0.7296], ["O", 0.0464, 0.6785, 0.6914], ["O", 0.551, 0.4277, 0.8441], ["La", 0.2937, 0.0144, 0.7353], ["O", 0.8533, 0.0627, 0.794], ["O", 0.6795, 0.4882, 0.6803], ["La", 0.6664, 0.9534, 0.6716], ["O", 0.5634, 0.428, 0.7741], ["O", 0.3289, 0.6553, 0.6337], ["O", 0.6679, 0.8161, 0.6327], ["O", 0.3268, 0.1701, 0.6314], ["O", 0.4914, 0.9835, 0.635], ["La", 0.9681, 0.6319, 0.8373], ["O", 0.2619, 0.7502, 0.9045], ["O", 0.0408, 0.3107, 0.6853], ["O", 0.0579, 0.3452, 0.8386], ["O", 0.7705, 0.8266, 0.91], ["La", 0.3404, 0.8971, 0.8018], ["O", 0.165, 0.3251, 0.6327], ["Ga", 0.1682, 0.5062, 0.8145], ["La", 0.3006, 0.3628, 0.7566], ["O", 0.3164, 0.487, 0.8005], ["O", 0.166, 0.3517, 0.9636], ["O", 0.2612, 0.2688, 0.87], ["Ga", 0.7057, 0.2248, 0.7263], ["La", 0.7989, 0.0577, 0.9238], ["La", 0.2585, 0.2519, 0.9306], ["Ga", 0.7749, 0.4332, 0.954], ["O", 0.036, 0.2762, 0.9064], ["Ga", 0.3833, 0.6905, 0.7316], ["La", 0.9741, 0.807, 0.9294], ["La", 0.6579, 0.9185, 0.7663], ["O", 0.3096, 0.5206, 0.8876], ["O", 0.0157, 0.5071, 0.6325], ["O", 0.7837, 0.7892, 0.7629], ["O", 0.4999, 0.5013, 0.6348], ["La", 0.5834, 0.6074, 0.8087], ["O", 0.8095, 0.6349, 0.9644], ["O", 0.8727, 0.0029, 0.8612], ["O", 0.1655, 0.8265, 0.9627], ["O", 0.0039, 0.0181, 0.6312], ["O", 0.4045, 0.3911, 0.7066], ["O", 0.3683, 0.8318, 0.752], ["O", 0.2607, 0.0028, 0.6867], ["La", 0.5489, 0.6477, 0.9313], ["O", 0.5409, 0.8593, 0.8153], ["O", 0.4372, 0.7504, 0.6933], ["O", 0.9257, 0.039, 0.6827], ["Ga", 0.1409, 0.3482, 0.8729], ["O", 0.7245, 0.7527, 0.6867], ["La", 0.645, 0.3215, 0.8806], ["La", 0.476, 0.2432, 0.6686], ["Ga", 0.6694, 0.6266, 0.6553], ["O", 0.4832, 0.4781, 0.9652], ["O", 0.1008, 0.8302, 0.7589], ["La", 0.3688, 0.9673, 0.9292], ["O", 0.3469, 0.1558, 0.9636], ["O", 0.5227, 0.0064, 0.9648], ["O", 0.3379, 0.6608, 0.9622], ["O", 0.6458, 0.174, 0.688], ["O", 0.8361, 0.1614, 0.6339], ["O", 0.143, 0.8366, 0.631], ["Ga", 0.786, 0.799, 0.8671], ["La", 0.8624, 0.4294, 0.6702], ["O", 0.9483, 0.7717, 0.8777], ["La", 0.1321, 0.5265, 0.9295], ["La", 0.6664, 0.5783, 0.7272], ["O", 0.5546, 0.1393, 0.8125]]}, "definitions": "The barrier for holes is the channel's valence edge less the insulator's, and that for electrons is the insulator's conduction edge less the channel's. By our own rule, the glass's valence edge passes over one filled level for every 20 anions, which in oxides usually puts it 0.2 to 0.7 eV under the highest, and with nitrogen can put it further. Its conduction edge passes over up to as many empty levels that are spread over fewer than ten atoms.", "run_times": ["r²SCAN and HSE06 on the channel's crystal (8 atoms): 8 s on 16 vCPUs (Intel Xeon).", "melt, quench and vibrations of the glass with PET-MAD, 6 runs (100 atoms): 1,603 to 2,159 s each on 4 vCPUs (AMD EPYC).", "r²SCAN relaxation of the glass in the DFT code, 6 runs (100 atoms): 119 to 457 s each on 16 vCPUs (AMD EPYC, Intel Xeon).", "levels of the glass in the DFT code, once with HSE06 and twice with dielectric-dependent PBE0, 6 runs (100 atoms): 349 to 1,596 s each on 16 vCPUs (AMD EPYC, Intel Xeon).", "melt and quench of the insulator on the channel with PET-MAD, 10 runs (270 atoms): 560 to 1,068 s each on 16 vCPUs (AMD EPYC, Intel Xeon).", "r²SCAN relaxation of the stack in the DFT code, 10 runs (366 atoms): 232 to 871 s each on 16 vCPUs (Intel Xeon)."]}